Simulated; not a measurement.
{"formula": "Tl2TeO3", "space_group": "P2_1/c", "property": "self-trapping of a carrier as a small polaron", "of": {"carrier": "electron"}, "method": {"name": "r²SCAN+rVV10 supercell at one k-point, searched from several distortions in PBEsol, with the carrier's self-interaction avoided by taking its energy from an orbital of the distorted, neutral cell and its forces from a run with a twentieth of it, and corrected for the cell's size", "program": "VASP 6.6.1, with our DFT code for the permittivities, and pydefect 0.10.1 for the correction", "known_error": "In 34 cases in oxides and halides, of which only three were free holes, it agreed with measurement on whether a carrier traps itself."}, "notes": ["A starting distortion around a single atom was calculated for Tl and Te, and for no other element.", "Only a few of the crystal's bonds and sites were distorted, so a trap elsewhere isn't ruled out.", "The values leave out spin–orbit coupling.", "The remaining notes are on the crystal's structure and ground state.", "The gap in r²SCAN+rVV10 is typically 20 to 30% too narrow, by our tests."], "values": {"trapping_energy_eV": 0.0}, "structure": {"cell": {"a": 8.877, "b": 4.824, "c": 11.693, "beta": 109.48}, "sites": [["Tl", "4e", 0.0044, 0.2348, 0.3854], ["Tl", "4e", 0.3079, 0.2305, 0.1884], ["Te", "4e", 0.3339, 0.7494, 0.4291], ["O", "4e", 0.1142, 0.7006, 0.3424], ["O", "4e", 0.3312, 0.1384, 0.4265], ["O", "4e", 0.4078, 0.6956, 0.2976]], "relaxed_in": "r²SCAN+rVV10", "starting_structure": "a calculated one from the Materials Cloud three-dimensional crystals database, as copied in the data set Massive Atomic Diversity"}, "ground_state": {"method": "r²SCAN+rVV10", "program": "our DFT code", "energy_above_hull_meV_per_atom": 0, "magnetic_order": "none"}, "notes_on_the_results": {"notes": ["The supercell has 48 atoms, and its images lie 9.6 Å apart. In that cell, at one mean-value k-point, away from Γ, VASP relaxed five starting distortions with PBEsol, in which none bound the electron, and then the likeliest of them with r²SCAN+rVV10. In r²SCAN+rVV10, at that k-point, the undistorted cell's lowest empty orbital is 40% on Tl, 34% on O and 26% on Te, counting only what lies within spheres about the atoms, which would miss much of it if it is s-like.", "No self-trapped electron was found. Held on a single Te (one with 3 O neighbours), it costs 0.14 eV more than a free electron at the conduction-band bottom, and is on the verge of spreading out. So the trapping energy is given as 0. A large polaron, wider than the cell, isn't ruled out."]}, "run_times": {"this_property": ["Our DFT code, r²SCAN single point (24 atoms, 18 k-points): 15 s on 4 vCPUs (AMD EPYC).", "Our DFT code, r²SCAN single point (24 atoms, 96 k-points): 14 s on 16 vCPUs (AMD EPYC).", "Our DFT code, r²SCAN single point with band energies, 4 runs (24 atoms, 18 k-points): from 8 s (bands at 15 k-points) to 21 s (bands at 74 k-points) on 16 vCPUs (AMD EPYC), summing to 54 s.", "Our DFT code, r²SCAN DFPT Γ-point phonons, permittivity and Born charges with their ground state (24 atoms, 36 k-points, further k-points of its own for the field's response): 2.1 min on 16 vCPUs (Intel Xeon 6975P-C).", "pydefect, finite-size charge corrections: 3 s on 4 vCPUs (AMD EPYC)."]}}